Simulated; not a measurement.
{"formula": "Ca2Rh2In3", "space_group": "C2/m", "property": "Bader charges", "method": {"name": "r²SCAN, with Bader's analysis of the density", "program": "our DFT code", "known_error": "In our tests on over 100 crystals, our DFT code's and VASP's mean charges of an element differed by 0.01 e in the median, and by about 0.3 e at most, in perchlorates, where our DFT code's match a calculation with all the electrons."}, "notes": ["Sites are numbered by element in the order of the structure's list, and are given only where an element's atoms differ by 0.05 e or more.", "A Bader charge is not an oxidation state: in a salt it's usually smaller, and in an alloy it also counts how the atoms share the space.", "Our own script averages the atoms' charges, and gives any maximum of the density on a bond between two like atoms of a non-metal or metalloid to those atoms.", "Electrons between the atoms, as in an electride, count as an atom's unless the density has a maximum there."], "structure": {"cell": {"a": 10.407, "b": 4.231, "c": 7.678, "beta": 112.92}, "sites": [["Ca", "4i", 0.3525, 0, 0.216], ["Rh", "4i", 0.3693, 0, 0.7953], ["In", "2a", 0, 0, 0], ["In", "4i", 0.1362, 0, 0.4485]], "relaxed_in": "r²SCAN", "starting_structure": "a calculated one from the Alexandria database"}, "values": {"mean_charges_e": {"Ca": 1.36, "Rh": -1.26, "In": -0.07}, "charges_of_unlike_sites_e": {"In1": 0.0, "In2": -0.1}, "mean_basin_volumes_Å3": {"Ca": 14.5, "Rh": 26.1, "In": 24.8}}, "ground_state": {"method": "r²SCAN", "program": "our DFT code", "energy_above_hull_meV_per_atom": 4, "magnetic_order": "none"}, "run_times": {"this_property": ["Our DFT code, r²SCAN single point with Bader charges (7 atoms, 576 k-points): 12 s on 16 vCPUs (AMD EPYC)."]}}